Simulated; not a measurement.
{"formula": "Ta3N5", "space_group": "Cmcm", "property": "the band gap in the modified Becke–Johnson potential, a semilocal stand-in for a hybrid", "method": {"name": "the mBJ potential, starting from the crystal as relaxed in r²SCAN", "program": "VASP 6.6.1", "run_in": "mBJ", "in_general": "Tran and Blaha's potential (2009) is made for gaps. It is self-consistent on the ground state's structure and magnetic order, without spin–orbit coupling. In our tests against measured gaps, it erred by 0.2 eV without bias for 29 common s–p semiconductors, where r²SCAN was 0.55 too low. mBJ averaged 0.7 too low for wide-gap insulators, 0.4 for empty d shells and 1.3 for copper(I). Open d shells can be far off. VASP gives the potential and its levels, and our own scripts find the band edges.", "caveats": ["The authors of mBJ fitted its two parameters to the measured band gaps of 23 solids, and this crystal may have been among them."]}, "values": {"band_gap_in_mBJ_in_eV": 2.21, "excess_of_the_least_direct_gap_over_the_band_gap_in_mBJ_in_eV": 0.22}, "structure": {"cell": {"a": 3.873, "b": 10.261, "c": 10.296}, "sites": [["Ta", "4c", 0, 0.1968, 0.25], ["Ta", "8f", 0, 0.1333, 0.56], ["N", "4c", 0, 0.763, 0.25], ["N", "8f", 0, 0.047, 0.1188], ["N", "8f", 0, 0.3079, 0.0741]], "relaxed_in": "r²SCAN", "starting_structure": "a measured one from the Crystallography Open Database"}, "notes_on_the_results": {"notes": ["Band gap in mBJ, by VASP, on the structure that r²SCAN gave: 2.21 eV, indirect, from a point near k = (0.29, 0, 0) to the zone-boundary point k = (0, 1, 0). The least direct gap is 2.43 eV, at a point near k = (0, 0.36, 0). Here k is in the reciprocal axes of the conventional cell.", "The potential's strength c, which follows from the cell's mean of |∇ρ|/ρ, is 1.35. Becke and Johnson's own potential has c = 1.", "Band gap in r²SCAN itself, by our DFT code in the ground state: 1.60 eV, indirect, from a point near k = (0.29, 0, 0) to the zone-boundary point k = (0, 1, 0)."]}, "run_times": {"this_calculation": ["VASP, mBJ ground state and band-edge search (16 atoms, 48 k-points): 2.4 min on 16 vCPUs (AMD EPYC)."]}}